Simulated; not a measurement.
{"material": "amorphous SiO₂/largely crystalline HfO₂ with an oxide layer of 75% Ge and 25% Y", "family": "dipole layers between amorphous silica and largely crystalline hafnia", "design": {"dopant": "Ge", "codopant": "Y", "share": 25}, "added_cations_1e14_per_cm2": {"Ge": 5.44, "Y": 1.81}, "method": "Learned potentials made this structure. NEP89 quenched the two films, and PET-MAD relaxed them, and then, with every mass set to 25 u, melted the middle of the stack at 5000 K, held it at 3200 K for 4.5 ps, cooled it to 1400 K in 9 ps and then to 100 K, and relaxed it. r²SCAN at 500 eV (PAW, Γ point, dipole correction) then relaxed it for up to 12 steps, towards 0.12 eV/Å. Atoms tagged 0 stayed where the potentials put them, and those tagged 2 moved as one body. The undoped stacks' and crystalline oxides' values were calculated beforehand in the DFT code, with the same PAW files. A threshold shift is the vacuum step of a blank, which is the same stack with a layer of HfO₂, less this stack's.", "check_against_measurements": "This method missed its check: for six elements, differences between mean shifts were 0.32 V off, where 0.25 was allowed and predicting no change gives 0.44. That supports a large change's direction, and not its size. The other quantities are unchecked. No measured shift was compared for Ge. Measured with Y alone, in other stacks: −0.14 V for 0.1 nm of its oxide, and −0.22 V for 0.7 nm (Zheng et al., IEEE Transactions on Electron Devices, 2022).", "limits": "There is no silicon channel, gate metal or fixed charge, and the layer was put at the interface by hand. The potentials have no explicit long-range electrostatics. PET-MAD's energies favour large dipoles more than r²SCAN's do, so it probably exaggerates differences between layers. The slab's free faces can set its gap. The melt's height is fixed by an assumed volume for each oxide, which the added thickness mostly repeats.", "note": "This is one small glass. Its step scatters from glass to glass by 0.6 to 1.2 V, depending on the layer, so only the mean of many is a prediction. A state's shares are as the DFT code divides it among the atoms, and another division would give other shares.", "zero_of_the_shifts": "The blank only adds HfO₂ to HfO₂, which should shift nothing, yet its vacuum step lies 0.26 ± 0.05 V from that of the stack with no layer, for an unknown cause. So the zero of these shifts is unsure by about that much, and those from the blank were mostly more negative than the measured ones. This layer's mean shift is negative from the blank and positive from the stack with no layer, so the calculation doesn't show which way it moves a threshold.", "threshold_shift_of_all_cells_V": {"mean": -0.084, "standard_error": 0.071, "cells": 126, "mean_from_the_stack_with_no_layer": 0.177}, "r2SCAN": {"vacuum_step_hafnia_less_silica_eV": -1.933, "slab_gap_eV": 2.983, "highest_filled_state_shares": {"Si": 0.04, "O": 0.95, "Hf": 0.0, "Ge": 0.0, "Y": 0.0}, "lowest_empty_state_shares": {"Si": 0.03, "O": 0.55, "Hf": 0.14, "Ge": 0.28, "Y": 0.0}, "threshold_shift_V": 0.021, "largest_force_left_eV_per_angstrom": 0.097, "dopants": {"Ge": {"effective_coordination_number": 4.12, "oxygen_bond_angstrom": 1.783, "share_of_its_oxygens_on_Si": 0.32, "share_of_its_oxygens_on_Hf": 0.64}, "Y": {"effective_coordination_number": 5.55, "oxygen_bond_angstrom": 2.276, "share_of_its_oxygens_on_Si": 0.8, "share_of_its_oxygens_on_Hf": 0.2}}, "Si_O_Si_bridges": 42, "oxygens_on_one_Si": 13, "O_O_bonds": 0}, "structure_from_the_learned_potentials": {"cell_angstrom": [10.5, 10.5, 29.0], "elements": "Si Si O O O O Si Si O Si Si Si O O Si O O O O O Si Si Si O Si Si O O Si Si O Si O O O O O Si Si O O O O O O O O O O O Si O Si O O O Si O O O Si O O O O O O O O Si Si O O O O O O O O Hf Hf O Hf Hf O O Hf O O Hf Hf O O O Hf O O O O O O O Hf O O Hf Hf Hf Hf O O Hf Hf O O O Hf Hf O O O O O O Hf O O Hf Hf O O O O Hf O O Hf O O O Hf O Hf O Ge O O O Ge O O Ge O O O O O Ge Ge O O Ge Y O O Y O", "tags": "01010001011101111101010101100000111011110001101110110101101000011001101012222211222222211221121212121111111222211221222111212212121221111122111111111111111111111111111", "positions_angstrom": [[0.085, 1.847, 6.198], [0.96, 7.981, 9.123], [5.733, 1.923, 8.86], [9.908, 5.021, 11.549], [9.48, 2.924, 5.567], [9.494, 8.159, 6.138], [8.336, 3.964, 6.194], [10.305, 9.384, 11.25], [6.788, 7.422, 5.908], [3.645, 2.927, 11.536], [6.97, 0.83, 9.179], [4.732, 0.287, 12.803], [6.843, 3.628, 5.619], [4.221, 6.833, 11.656], [5.144, 8.054, 11.034], [3.65, 4.408, 12.361], [6.055, 4.34, 14.251], [10.285, 0.454, 11.418], [8.656, 5.58, 6.089], [0.868, 0.29, 14.838], [0.212, 9.227, 6.489], [0.324, 5.255, 10.206], [4.4, 2.756, 8.466], [8.71, 2.837, 10.216], [8.275, 7.118, 6.57], [7.716, 8.347, 9.5], [1.131, 8.78, 10.514], [4.267, 8.167, 5.127], [3.259, 9.254, 5.877], [3.869, 7.798, 8.245], [1.657, 8.867, 5.766], [5.261, 3.991, 5.88], [6.534, 3.853, 11.278], [6.73, 7.667, 10.718], [0.03, 8.665, 12.74], [4.216, 2.88, 5.255], [3.221, 0.204, 13.481], [7.44, 2.529, 11.235], [7.036, 10.428, 15.056], [3.713, 3.135, 9.926], [1.594, 2.156, 5.649], [10.28, 0.24, 6.002], [2.362, 7.375, 8.673], [4.622, 8.241, 9.552], [6.021, 0.282, 13.821], [8.092, 7.309, 8.19], [8.326, 1.266, 8.469], [4.685, 1.784, 12.085], [6.993, 1.028, 10.83], [3.715, 9.208, 7.447], [0.611, 7.366, 13.471], [9.026, 8.778, 10.386], [5.203, 6.975, 5.806], [7.8, 6.179, 15.762], [8.313, 3.641, 7.774], [7.555, 8.854, 15.088], [10.0, 1.386, 15.069], [0.012, 2.103, 7.8], [0.047, 6.631, 9.359], [4.516, 6.73, 7.246], [3.172, 1.799, 5.926], [5.078, 5.465, 5.18], [3.427, 1.845, 7.537], [1.95, 5.362, 10.632], [0.16, 3.854, 9.403], [3.462, 0.288, 5.37], [4.916, 3.97, 7.492], [4.931, 9.434, 11.892], [6.907, 9.683, 8.97], [9.313, 2.744, 8.668], [2.924, 5.837, 11.83], [0.502, 9.185, 8.108], [2.996, 2.698, 14.744], [4.425, 4.312, 22.061], [1.949, 2.557, 23.818], [4.758, 6.062, 23.872], [10.008, 2.555, 23.873], [1.949, 6.059, 23.819], [5.947, 9.614, 19.139], [9.406, 5.904, 18.607], [3.315, 9.559, 22.345], [7.198, 9.56, 23.817], [5.903, 7.808, 23.447], [0.651, 4.304, 23.448], [4.425, 0.81, 22.061], [1.897, 7.81, 21.86], [0.65, 7.806, 23.447], [1.297, 7.75, 14.984], [3.727, 0.993, 18.154], [0.654, 0.805, 23.448], [8.566, 9.558, 22.345], [0.062, 9.298, 16.812], [5.515, 6.52, 19.312], [9.678, 0.806, 22.06], [7.084, 4.184, 16.115], [7.148, 7.805, 21.86], [5.5, 7.832, 16.813], [1.949, 9.557, 23.818], [3.051, 9.701, 16.175], [7.199, 6.061, 23.82], [8.716, 0.646, 18.275], [3.197, 9.552, 20.269], [4.224, 6.178, 17.879], [1.04, 2.218, 18.945], [6.043, 2.175, 18.984], [2.023, 7.934, 19.714], [2.062, 4.211, 19.622], [3.314, 6.061, 22.346], [5.9, 0.808, 23.448], [4.757, 9.558, 23.872], [7.195, 2.557, 23.817], [4.63, 9.636, 17.462], [9.684, 9.34, 18.566], [10.008, 6.056, 23.87], [1.898, 4.308, 21.862], [3.321, 5.843, 15.699], [8.564, 2.555, 22.346], [8.565, 6.056, 22.345], [4.755, 2.562, 23.873], [8.349, 9.452, 20.214], [3.15, 2.604, 20.296], [0.052, 4.458, 19.268], [9.675, 4.304, 22.061], [8.565, 2.336, 20.16], [3.315, 2.56, 22.345], [7.147, 0.808, 21.861], [0.11, 7.48, 19.134], [5.9, 4.31, 23.449], [9.632, 2.574, 18.429], [7.145, 4.31, 21.862], [8.268, 6.31, 20.143], [1.898, 0.81, 21.86], [9.676, 7.807, 22.058], [6.849, 7.815, 19.812], [8.073, 7.851, 17.942], [0.864, 9.888, 19.434], [7.249, 0.795, 19.73], [1.878, 6.571, 12.849], [4.426, 7.81, 22.059], [10.008, 9.556, 23.872], [2.288, 0.831, 19.75], [2.877, 6.054, 20.164], [4.295, 4.144, 15.084], [5.537, 5.22, 16.698], [4.678, 2.508, 18.003], [0.873, 4.807, 15.082], [10.075, 2.138, 16.466], [8.438, 4.189, 17.68], [2.079, 1.574, 13.771], [2.174, 2.316, 12.051], [8.678, 4.123, 14.769], [1.605, 5.926, 16.199], [5.363, 2.791, 16.355], [9.728, 6.534, 13.802], [10.26, 6.312, 16.683], [2.031, 5.772, 17.896], [6.127, 0.039, 16.408], [7.185, 7.708, 16.352], [1.431, 9.378, 15.783], [0.288, 2.225, 13.843], [3.348, 8.043, 18.175], [9.686, 5.47, 15.206], [10.385, 2.587, 11.622], [8.331, 2.677, 12.602], [8.477, 0.769, 14.896], [7.84, 4.824, 12.686], [3.703, 3.98, 18.216]]}, "structure_after_r2SCAN": {"cell_angstrom": [10.5, 10.5, 29.0], "elements": "Si Si O O O O Si Si O Si Si Si O O Si O O O O O Si Si Si O Si Si O O Si Si O Si O O O O O Si Si O O O O O O O O O O O Si O Si O O O Si O O O Si O O O O O O O O Si Si O O O O O O O O Hf Hf O Hf Hf O O Hf O O Hf Hf O O O Hf O O O O O O O Hf O O Hf Hf Hf Hf O O Hf Hf O O O Hf Hf O O O O O O Hf O O Hf Hf O O O O Hf O O Hf O O O Hf O Hf O Ge O O O Ge O O Ge O O O O O Ge Ge O O Ge Y O O Y O", "tags": "01010001011101111101010101100000111011110001101110110101101000011001101012222211222222211221121212121111111222211221222111212212121221111122111111111111111111111111111", "positions_angstrom": [[0.085, 1.847, 6.198], [0.972, 7.995, 9.122], [5.733, 1.923, 8.86], [9.991, 5.042, 11.551], [9.48, 2.924, 5.567], [9.494, 8.159, 6.138], [8.336, 3.964, 6.194], [10.346, 9.42, 11.233], [6.788, 7.422, 5.908], [3.736, 2.955, 11.526], [6.975, 0.846, 9.188], [4.865, 0.323, 12.779], [6.843, 3.628, 5.619], [4.302, 6.854, 11.651], [5.203, 8.077, 11.012], [3.74, 4.438, 12.339], [6.242, 4.428, 14.247], [10.325, 0.489, 11.391], [8.656, 5.58, 6.089], [1.066, 0.382, 14.806], [0.212, 9.227, 6.489], [0.386, 5.266, 10.194], [4.4, 2.756, 8.466], [8.769, 2.854, 10.226], [8.275, 7.118, 6.57], [7.75, 8.361, 9.493], [1.166, 8.807, 10.5], [4.267, 8.167, 5.127], [3.259, 9.254, 5.877], [3.869, 7.798, 8.245], [1.657, 8.867, 5.766], [5.261, 3.991, 5.88], [6.627, 3.878, 11.313], [6.779, 7.669, 10.704], [0.114, 8.734, 12.73], [4.216, 2.88, 5.255], [3.375, 0.26, 13.492], [7.518, 2.547, 11.26], [7.22, 10.485, 14.99], [3.747, 3.163, 9.921], [1.594, 2.156, 5.649], [10.28, 0.24, 6.002], [2.362, 7.375, 8.673], [4.644, 8.236, 9.542], [6.186, 0.319, 13.764], [8.092, 7.309, 8.19], [8.332, 1.279, 8.484], [4.789, 1.825, 12.069], [7.029, 1.064, 10.837], [3.715, 9.208, 7.447], [0.755, 7.454, 13.443], [9.061, 8.794, 10.388], [5.203, 6.975, 5.806], [8.011, 6.245, 15.763], [8.313, 3.641, 7.774], [7.743, 8.913, 15.02], [10.172, 1.459, 15.03], [0.012, 2.103, 7.8], [0.065, 6.649, 9.38], [4.516, 6.73, 7.246], [3.172, 1.799, 5.926], [5.078, 5.465, 5.18], [3.427, 1.845, 7.537], [2.013, 5.373, 10.622], [0.198, 3.878, 9.388], [3.462, 0.288, 5.37], [4.916, 3.97, 7.492], [5.024, 9.46, 11.871], [6.926, 9.696, 8.99], [9.313, 2.744, 8.668], [3.007, 5.858, 11.8], [0.502, 9.185, 8.108], [3.173, 2.768, 14.727], [4.702, 4.438, 22.014], [2.225, 2.683, 23.771], [5.034, 6.188, 23.825], [10.284, 2.68, 23.826], [2.226, 6.185, 23.772], [6.206, 9.725, 19.102], [9.651, 5.997, 18.565], [3.592, 9.685, 22.298], [7.474, 9.686, 23.77], [6.179, 7.934, 23.4], [0.928, 4.43, 23.401], [4.702, 0.936, 22.014], [2.174, 7.935, 21.813], [0.927, 7.931, 23.4], [1.501, 7.857, 14.92], [3.979, 1.092, 18.125], [0.93, 0.931, 23.401], [8.842, 9.684, 22.298], [0.301, 9.399, 16.777], [5.78, 6.636, 19.283], [9.954, 0.932, 22.013], [7.288, 4.259, 16.095], [7.424, 7.931, 21.813], [5.73, 7.917, 16.79], [2.225, 9.683, 23.771], [3.26, 9.79, 16.175], [7.476, 6.186, 23.773], [8.967, 0.75, 18.244], [3.46, 9.676, 20.218], [4.469, 6.264, 17.871], [1.305, 2.342, 18.891], [6.305, 2.287, 18.942], [2.268, 8.055, 19.676], [2.304, 4.323, 19.574], [3.591, 6.187, 22.298], [6.177, 0.934, 23.401], [5.034, 9.684, 23.825], [7.472, 2.683, 23.77], [4.865, 9.721, 17.438], [9.946, 9.443, 18.529], [10.285, 6.182, 23.823], [2.174, 4.434, 21.815], [3.524, 5.926, 15.655], [8.841, 2.681, 22.299], [8.842, 6.182, 22.298], [5.032, 2.687, 23.826], [8.613, 9.569, 20.178], [3.41, 2.72, 20.252], [0.297, 4.567, 19.24], [9.952, 4.43, 22.014], [8.836, 2.439, 20.119], [3.592, 2.686, 22.298], [7.424, 0.933, 21.814], [0.364, 7.581, 19.088], [6.177, 4.435, 23.402], [9.888, 2.686, 18.384], [7.422, 4.436, 21.815], [8.536, 6.434, 20.106], [2.174, 0.936, 21.813], [9.953, 7.933, 22.011], [7.111, 7.931, 19.77], [8.313, 7.964, 17.898], [1.118, 9.996, 19.402], [7.514, 0.903, 19.682], [1.984, 6.613, 12.822], [4.703, 7.936, 22.012], [10.284, 9.682, 23.825], [2.539, 0.953, 19.705], [3.146, 6.171, 20.115], [4.485, 4.209, 15.067], [5.75, 5.298, 16.687], [4.925, 2.602, 17.972], [1.073, 4.846, 15.09], [10.272, 2.202, 16.432], [8.685, 4.28, 17.646], [2.236, 1.643, 13.766], [2.279, 2.338, 12.042], [8.867, 4.182, 14.744], [1.818, 5.998, 16.166], [5.579, 2.863, 16.319], [9.909, 6.598, 13.809], [10.487, 6.402, 16.642], [2.265, 5.85, 17.862], [6.338, 0.108, 16.355], [7.412, 7.791, 16.314], [1.655, 9.466, 15.726], [0.436, 2.307, 13.816], [3.585, 8.13, 18.146], [9.892, 5.514, 15.186], [10.486, 2.605, 11.597], [8.433, 2.694, 12.606], [8.659, 0.829, 14.863], [7.972, 4.869, 12.662], [3.946, 4.069, 18.181]]}, "run_times": ["melt and quench of 2 cells with the learned potential PET-MAD, 64 runs (167 atoms): 2,322 to 6,673 s each on 4 vCPUs (AMD EPYC, Intel Xeon).", "r²SCAN relaxation, 127 runs (167 atoms): 107 to 737 s each on 16 vCPUs (AMD EPYC, Intel Xeon).", "HSE06 single point, 4 runs (167 atoms): 471 to 529 s each on 16 vCPUs (AMD EPYC)."]}